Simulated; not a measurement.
{"formula": "Tl2IBr3", "space_group": "Ibam", "property": "effective masses", "method": {"name": "r²SCAN+rVV10 without spin–orbit coupling or phonons, as the bare bands' conductivity masses, averaged over each edge's carriers at 300 K", "program": "The DFT code and BoltzTraP2 26.3.1", "known_error": "In our tests against HSE06 with spin–orbit coupling, r²SCAN's mean masses were 8% off for the electrons of 12 semiconductors and 13% off for the holes of nine, which were mostly too light."}, "notes": ["A carrier's mass is the harmonic mean over directions.", "The distance to the next band is the least at one k-point, among the states within 0.1 eV of the edge.", "Spin–orbit coupling on its heavy atoms can change the masses markedly.", "Coordinates of k are in the reciprocal axes of the conventional cell.", "The remaining notes are on the crystal's structure and ground state.", "The gap of a halide in r²SCAN+rVV10 is typically 25 to 35% too narrow, by our tests."], "structure": {"cell": {"a": 8.579, "b": 12.734, "c": 8.514}, "sites": [["Tl", "8j", 0.1971, 0.3699, 0], ["I", "4a", 0, 0, 0.25], ["Br", "4b", 0.5, 0, 0.25], ["Br", "8g", 0, 0.2138, 0.25]], "relaxed_in": "r²SCAN+rVV10", "starting_structure": "a calculated one from the Alexandria database"}, "values": {"electron_mass_mₑ": 1.1, "electron_masses_by_direction_mₑ": {"along b": 0.39, "along a": 6.7, "along c": 7.5}, "electron_density_of_states_mass_mₑ": 3.8, "effective_density_of_conduction_states_at_300_K_per_cm3": 1.9e+20, "conduction_bottom_at": "near k = (0, 0.4, 0)", "distance_to_the_next_conduction_band_eV": 0.0, "hole_mass_mₑ": 1.1, "hole_masses_by_direction_mₑ": {"along c": 0.87, "along a": 0.97, "along b": 1.5}, "hole_density_of_states_mass_mₑ": 1.0, "effective_density_of_valence_states_at_300_K_per_cm3": 2.6e+19, "valence_top_at": "Γ", "distance_to_the_next_valence_band_eV": 0.11}, "ground_state": {"method": "r²SCAN+rVV10", "program": "dft", "energy_above_hull_meV_per_atom": 63, "magnetic_order": "none"}, "run_times": {"this_property": ["r²SCAN+rVV10 single point with band energies, 6 runs (12 atoms, 3×3×3 k-mesh): from 7 s (bands at 27 k-points) to 49 s (bands at 320 k-points) on 16 vCPUs (Intel Xeon), summing to 3.1 min.", "r²SCAN+rVV10 single point with band energies (12 atoms, 3×3×3 k-mesh, bands at 1 k-point): 13 s on 4 vCPUs (Intel Xeon).", "BoltzTraP2, band interpolation and Boltzmann transport (12 atoms, 6 bands, 687 irreducible k-points): 12 s on 4 vCPUs (AMD EPYC).", "Together these used 51 vCPU-minutes."]}}